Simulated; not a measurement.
{"formula": "La8IrAg2", "space_group": "C2/m", "property": "magnetic ground state among collinear orders", "method": {"name": "r²SCAN", "program": "dft", "known_error": "On metals with no moment on V to Ni or in an f shell in our tests, it told rightly whether a magnet has a net moment or is an antiferromagnet in 4 of 7, gave moments to 7 of 18 that have no magnetic order, and made weak magnets' moments several times too large. Its competing phases and elements may have used any of our builds. Put on one zero, their energies agreed within 0.13 meV per atom in nine of ten, but about one magnetic run in fifty ended in another state."}, "notes": ["The moments are spins alone, and a site's is that within a sphere whose radius is about 0.4 of its atom's shortest bond.", "A label such as La1 counts that element's sites, in the structure's order.", "The values with spin–orbit coupling rest on a further run, with no atom moved and the spins started along c. All the others leave it out."], "caution": "Some of these results are doubtful; see the notes after them.", "structure": {"cell": {"a": 18.709, "b": 4.985, "c": 7.512, "beta": 92.65}, "sites": [["La", "4i", 0.0921, 0, 0.4689], ["La", "4i", 0.1469, 0, 0.9946], ["La", "4i", 0.2867, 0, 0.6679], ["La", "4i", 0.4883, 0, 0.2261], ["Ir", "2a", 0, 0, 0], ["Ag", "4i", 0.3153, 0, 0.2582]], "relaxed_in": "r²SCAN", "starting_structure": "a calculated one from the Alexandria database"}, "values": {"magnetic_order": "ferromagnetic", "kind_of_order_is_decided_in_this_method": false, "net_moment_μB_per_formula_unit": 0.77, "magnetisation_T": 0.026, "site_moments_μB": {"La1": 0.08, "La3": 0.06}, "spin_polarisation_at_fermi_level_percent": -1, "with_spin_orbit": {"net_spin_moment_μB_per_formula_unit": 0.62}, "without_it_on_the_same_k_points": {"net_spin_moment_μB_per_formula_unit": 0.61}, "list_of_orders": [{"order": "parallel spins", "energy_meV_per_magnetic_atom": 0}, {"order": "no moments", "energy_meV_per_magnetic_atom": 1.0}]}, "ground_state": {"method": "r²SCAN", "program": "dft", "energy_above_hull_meV_per_atom": 44}, "notes_on_the_results": {"notes": ["By their coarse meshes of k-points, the list's energies can be several meV off.", "The polarisation is averaged over about 0.1 eV, and is negative since it favours the minority spin.", "The magnetic order is undecided, since the lowest states are too close to rank with confidence. One of them has no moments, and the values are for another. DFT often gives a metal weak moments that the real one lacks, so this one's may not be real.", "This is the lowest state found from 11 collinear starts. The list's distances and energies, per magnetic atom, are from rougher runs with fewer k-points, on the structure relaxed from parallel spins. With the full k-points, and relaxed only where that promised a gain, the best other state lies 1.2 meV per magnetic atom higher. The atoms that count as magnetic here are half of the La."]}}